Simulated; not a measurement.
{"material": "amorphous Sr₀.₆Hf₀.₄O₁.₄ on SiGe", "family": "amorphous insulators on silicon, germanium and other cubic channels", "design": {"channel": "SiGe", "host": "Sr", "guest": "Hf", "share": 0.4, "nitrogen": 0}, "what": "one cell of amorphous Sr₀.₆Hf₀.₄O₁.₄", "formula": "Hf17Sr25O59", "method": "Quenched from the melt with the learned potential PET-MAD, which also gave the vibrations, and relaxed with its cell in r²SCAN (our DFT code). The gap with vibrations is from one snapshot, so its difference from the gap at rest is noisy. A gap is at Γ. It passes over one filled level for every 20 anions, and up to as many empty ones that are spread over fewer than ten atoms. The optical permittivity is from r²SCAN in VASP.", "check_against_measurements": {"summary": "This method failed its check, against internal photoemission from one group on 12 channels and photoemission from seven groups on silicon. Between channels, a change in the insulator's conduction edge over the channel's valence edge was 0.68 eV off (root mean square), where 0.5 was allowed and predicting no change gives 0.70. A change of insulator was 0.69 eV off for electrons, against 0.64, and 0.87 for holes, against 0.92. Without silica, both were about twice as far off as predicting no change. Against internal photoemission, the conduction edges of insulators other than silica lay 0.5 eV too low on silicon, on average, and 0.5 eV too high on germanium. Barriers for holes were 0.7 eV too high on average, and Al₂O₃'s and HfO₂'s on silicon 0.9 to 2.3 eV too high. Nine of the alloy channels weren't compared, SiGe among them. The channel's gap, which the barrier for electrons subtracts, is unchecked, as are the density, the permittivity and the bonds.", "properties": {}}, "caveats": ["By our own rule, a cell is partly crystallised if its cations' strongest Bragg peak is over half a perfect crystal's. Glassy ones have 0.15 to 0.4 of it, and some lie between.", "The hybrid's gaps of these glasses can miss those of real films by about 2 eV either way. Silica's is 9.9 eV against a measured 8.9 (Afanas'ev and Stesmans, 2000)."], "quench_ps": 13.8, "partly_crystallised": false, "density_g_cm3": 5.928, "optical_permittivity_zz": 3.341, "gap_ev": {"r2scan": 3.381, "hse06": 4.326, "dielectric_dependent_pbe0": 5.485, "dielectric_dependent_pbe0_with_vibrations": 5.544}, "cations": {"Hf": {"anions_around": 5.471, "median_bond_angstrom": 2.065}, "Sr": {"anions_around": 5.76, "median_bond_angstrom": 2.538}}, "largest_force_left_ev_angstrom": 0.048, "structure_from_learned_potential": {"lattice_angstrom": [[11.976, 0.0, 0.0], [0.0, 11.976, 0.0], [0.0, 0.0, 11.976]], "sites_fractional": [["O", 0.5894, 0.3128, 0.1731], ["Hf", 0.7234, 0.4265, 0.1515], ["Hf", 0.7225, 0.0687, 0.8377], ["Hf", 0.9264, 0.6108, 0.0091], ["O", 0.3167, 0.9026, 0.3775], ["O", 0.8606, 0.1416, 0.9258], ["Sr", 0.3642, 0.8636, 0.084], ["Hf", 0.6889, 0.2366, 0.3126], ["Hf", 0.9883, 0.1134, 0.8124], ["Sr", 0.8341, 0.0818, 0.1117], ["O", 0.7059, 0.9232, 0.9292], ["O", 0.8346, 0.5858, 0.3951], ["Hf", 0.1197, 0.413, 0.8122], ["Sr", 0.0389, 0.8642, 0.0625], ["O", 0.6386, 0.5653, 0.7912], ["O", 0.6576, 0.5787, 0.1915], ["O", 0.2653, 0.6898, 0.5081], ["O", 0.2115, 0.3486, 0.672], ["Sr", 0.582, 0.139, 0.5899], ["O", 0.799, 0.2108, 0.4361], ["Sr", 0.4294, 0.1304, 0.8418], ["Hf", 0.2326, 0.716, 0.3478], ["O", 0.0455, 0.0799, 0.6581], ["O", 0.6894, 0.4102, 0.3511], ["O", 0.6209, 0.1645, 0.9469], ["Sr", 0.9887, 0.5134, 0.2843], ["O", 0.653, 0.1014, 0.2209], ["Sr", 0.8604, 0.076, 0.5717], ["O", 0.5436, 0.3442, 0.6185], ["Hf", 0.6655, 0.6027, 0.3668], ["O", 0.6903, 0.7743, 0.658], ["O", 0.2559, 0.5063, 0.8783], ["Sr", 0.5336, 0.849, 0.8377], ["O", 0.5015, 0.5319, 0.3603], ["O", 0.4533, 0.7011, 0.7009], ["O", 0.2939, 0.4363, 0.121], ["O", 0.1008, 0.0236, 0.9032], ["Hf", 0.1875, 0.9894, 0.3164], ["O", 0.5725, 0.7105, 0.4866], ["Sr", 0.1703, 0.1843, 0.544], ["O", 0.865, 0.996, 0.7625], ["Sr", 0.1726, 0.4966, 0.5272], ["Sr", 0.8258, 0.8014, 0.8169], ["O", 0.3715, 0.1636, 0.6364], ["Sr", 0.1925, 0.6041, 0.0535], ["O", 0.7027, 0.7718, 0.3326], ["Hf", 0.5424, 0.1702, 0.0921], ["O", 0.3616, 0.3886, 0.4914], ["O", 0.2191, 0.8613, 0.6893], ["Hf", 0.5314, 0.4006, 0.4575], ["O", 0.5783, 0.0245, 0.7556], ["O", 0.5825, 0.9628, 0.4847], ["Sr", 0.4625, 0.0501, 0.3333], ["O", 0.4577, 0.0332, 0.134], ["O", 0.063, 0.3553, 0.4151], ["O", 0.3599, 0.9563, 0.8905], ["O", 0.8496, 0.8845, 0.4982], ["O", 0.2004, 0.3, 0.9272], ["O", 0.0061, 0.28, 0.8051], ["Hf", 0.5943, 0.6399, 0.6449], ["O", 0.1739, 0.5634, 0.3289], ["O", 0.4839, 0.49, 0.9865], ["O", 0.5353, 0.7246, 0.0061], ["O", 0.1922, 0.9599, 0.1553], ["O", 0.8125, 0.281, 0.2004], ["Sr", 0.6948, 0.8145, 0.1115], ["Sr", 0.8265, 0.4113, 0.5073], ["Sr", 0.9071, 0.7869, 0.3155], ["Sr", 0.6376, 0.3468, 0.8125], ["O", 0.7679, 0.6674, 0.981], ["Hf", 0.6877, 0.8398, 0.4901], ["Sr", 0.9797, 0.2035, 0.3195], ["O", 0.4013, 0.2321, 0.0283], ["Hf", 0.3452, 0.3856, 0.9657], ["O", 0.0657, 0.0449, 0.422], ["Hf", 0.3759, 0.3231, 0.657], ["O", 0.0104, 0.6691, 0.141], ["O", 0.0924, 0.5382, 0.7028], ["Hf", 0.6177, 0.5845, 0.9545], ["Sr", 0.2511, 0.6577, 0.7479], ["O", 0.025, 0.4922, 0.941], ["Sr", 0.4487, 0.5648, 0.173], ["O", 0.0279, 0.1791, 0.1339], ["O", 0.7055, 0.4349, 0.9877], ["O", 0.2191, 0.7781, 0.9363], ["O", 0.3137, 0.7106, 0.2011], ["O", 0.8715, 0.8978, 0.1595], ["O", 0.6486, 0.5159, 0.535], ["Sr", 0.2077, 0.1446, 0.0636], ["O", 0.7374, 0.1884, 0.7112], ["O", 0.9792, 0.738, 0.9167], ["O", 0.4281, 0.3322, 0.8149], ["Sr", 0.9471, 0.3152, 0.0114], ["Sr", 0.2607, 0.3567, 0.3036], ["Hf", 0.2127, 0.9103, 0.8444], ["O", 0.542, 0.238, 0.4034], ["O", 0.88, 0.4808, 0.1246], ["Sr", 0.3947, 0.8349, 0.5545], ["O", 0.1045, 0.8225, 0.3556], ["O", 0.2603, 0.1421, 0.323], ["Sr", 0.0629, 0.8882, 0.5556]]}, "structure_after_r2scan": {"lattice_angstrom": [[12.131, 0.164, 0.097], [0.164, 11.992, 0.015], [0.097, 0.015, 11.881]], "sites_fractional": [["O", 0.5917, 0.3112, 0.1713], ["Hf", 0.7221, 0.4266, 0.1549], ["Hf", 0.7249, 0.0705, 0.836], ["Hf", 0.9256, 0.6104, 0.013], ["O", 0.3155, 0.9005, 0.3744], ["O", 0.8581, 0.1435, 0.9236], ["Sr", 0.3668, 0.8619, 0.0825], ["Hf", 0.686, 0.2346, 0.3112], ["Hf", 0.988, 0.1138, 0.812], ["Sr", 0.8366, 0.0814, 0.1114], ["O", 0.7093, 0.9255, 0.9283], ["O", 0.8275, 0.5772, 0.398], ["Hf", 0.1244, 0.4114, 0.8175], ["Sr", 0.0408, 0.8613, 0.0623], ["O", 0.6409, 0.5674, 0.7927], ["O", 0.6533, 0.5797, 0.191], ["O", 0.2624, 0.6884, 0.5094], ["O", 0.2119, 0.3461, 0.6722], ["Sr", 0.5834, 0.139, 0.5886], ["O", 0.7953, 0.2104, 0.4351], ["Sr", 0.4303, 0.1304, 0.8456], ["Hf", 0.2293, 0.7153, 0.3482], ["O", 0.0444, 0.0838, 0.6554], ["O", 0.6827, 0.4084, 0.351], ["O", 0.6203, 0.1675, 0.9448], ["Sr", 0.987, 0.5092, 0.2879], ["O", 0.6557, 0.0997, 0.2199], ["Sr", 0.8624, 0.0756, 0.5692], ["O", 0.5411, 0.3432, 0.6161], ["Hf", 0.6619, 0.6043, 0.3675], ["O", 0.6879, 0.7748, 0.6605], ["O", 0.2563, 0.507, 0.8828], ["Sr", 0.5399, 0.8521, 0.8362], ["O", 0.4992, 0.5382, 0.3625], ["O", 0.4537, 0.7055, 0.7038], ["O", 0.2964, 0.4402, 0.1223], ["O", 0.1001, 0.0232, 0.9015], ["Hf", 0.1884, 0.9888, 0.3133], ["O", 0.5728, 0.7147, 0.488], ["Sr", 0.1702, 0.1862, 0.5416], ["O", 0.8681, 0.9959, 0.7608], ["Sr", 0.1715, 0.4954, 0.528], ["Sr", 0.8293, 0.8013, 0.8155], ["O", 0.3749, 0.1627, 0.6366], ["Sr", 0.1901, 0.6051, 0.0563], ["O", 0.7049, 0.771, 0.3331], ["Hf", 0.5449, 0.1683, 0.0924], ["O", 0.3597, 0.3886, 0.4902], ["O", 0.2197, 0.8633, 0.6878], ["Hf", 0.5274, 0.4025, 0.4559], ["O", 0.5827, 0.0284, 0.7568], ["O", 0.5812, 0.9634, 0.483], ["Sr", 0.4609, 0.0488, 0.3326], ["O", 0.4699, 0.025, 0.1302], ["O", 0.0753, 0.3481, 0.4108], ["O", 0.3607, 0.9557, 0.8876], ["O", 0.8466, 0.8842, 0.4983], ["O", 0.2142, 0.2976, 0.9222], ["O", 0.0127, 0.2789, 0.8122], ["Hf", 0.5934, 0.6424, 0.647], ["O", 0.167, 0.5674, 0.3304], ["O", 0.4892, 0.4883, 0.9834], ["O", 0.5369, 0.7266, 0.0072], ["O", 0.1928, 0.9607, 0.1509], ["O", 0.8112, 0.2793, 0.2005], ["Sr", 0.693, 0.8209, 0.1119], ["Sr", 0.8099, 0.4055, 0.5137], ["Sr", 0.9073, 0.7851, 0.3153], ["Sr", 0.6317, 0.3489, 0.8149], ["O", 0.7687, 0.6676, 0.981], ["Hf", 0.6876, 0.8405, 0.4911], ["Sr", 0.978, 0.2057, 0.3177], ["O", 0.4028, 0.2322, 0.0359], ["Hf", 0.3502, 0.3872, 0.9669], ["O", 0.0664, 0.0477, 0.4191], ["Hf", 0.3749, 0.3212, 0.656], ["O", 0.0066, 0.6675, 0.1451], ["O", 0.0985, 0.5386, 0.7087], ["Hf", 0.6216, 0.5858, 0.9579], ["Sr", 0.252, 0.6575, 0.7486], ["O", 0.0255, 0.4889, 0.9468], ["Sr", 0.4478, 0.5647, 0.1728], ["O", 0.0247, 0.1811, 0.1293], ["O", 0.7106, 0.4346, 0.9889], ["O", 0.2187, 0.7805, 0.9352], ["O", 0.3096, 0.7092, 0.1991], ["O", 0.8716, 0.8963, 0.158], ["O", 0.6412, 0.5162, 0.5359], ["Sr", 0.2042, 0.1465, 0.0604], ["O", 0.7383, 0.1908, 0.7082], ["O", 0.9796, 0.7348, 0.9193], ["O", 0.4294, 0.3307, 0.8137], ["Sr", 0.934, 0.3174, 0.0091], ["Sr", 0.2629, 0.3513, 0.3023], ["Hf", 0.2161, 0.9125, 0.8432], ["O", 0.5386, 0.2385, 0.4002], ["O", 0.8757, 0.4829, 0.1303], ["Sr", 0.393, 0.8303, 0.5507], ["O", 0.1036, 0.8257, 0.3546], ["O", 0.2623, 0.138, 0.3189], ["Sr", 0.0648, 0.8912, 0.5552]]}, "run_times": ["r²SCAN and HSE06 on the channel's crystal in our DFT code (8 atoms): 40 s on 16 vCPUs (AMD EPYC).", "melt, quench and vibrations of the glass with PET-MAD, 6 runs (101 atoms): 1,459 to 1,551 s each on 4 vCPUs (AMD EPYC).", "r²SCAN relaxation of the glass in our DFT code, 6 runs (101 atoms): 190 to 636 s each on 16 vCPUs (AMD EPYC, Intel Xeon).", "levels of the glass in our DFT code, once with HSE06 and twice with dielectric-dependent PBE0, 6 runs (101 atoms): 449 to 887 s each on 16 vCPUs (AMD EPYC, Intel Xeon).", "melt and quench of the insulator on the channel with PET-MAD, 10 runs (224 atoms): 531 to 1,020 s each on 16 vCPUs (AMD EPYC, Intel Xeon).", "r²SCAN relaxation of the stack in our DFT code, 10 runs (224 atoms): 263 to 1,300 s each on 16 vCPUs (AMD EPYC, Intel Xeon)."]}